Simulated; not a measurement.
{"formula": "BaGeO2S", "space_group": "Cmcm", "property": "elastic stiffness", "method": {"name": "r²SCAN, from the stresses under small strains with the atoms relaxed, at 0 K", "program": "dft", "known_error": "In our tests of r²SCAN on semiconductors and insulators without moments, the bulk modulus was typically 6% from the measured one (167 crystals), and the shear modulus 4%, mostly too high (57)."}, "notes": ["The remaining notes are on the crystal's structure and ground state.", "The gap in r²SCAN is typically 20 to 30% too narrow, by our tests."], "caution": "Some of these results are doubtful; see the notes after them.", "structure": {"cell": {"a": 6.203, "b": 12.258, "c": 5.311}, "sites": [["Ba", "4c", 0, 0.1393, 0.25], ["Ge", "4c", 0, 0.5364, 0.25], ["O", "8e", 0.3003, 0, 0], ["S", "4c", 0, 0.7179, 0.25]], "relaxed_in": "r²SCAN", "starting_structure": "a calculated one from the Alexandria database"}, "values": {"bulk_modulus_GPa": null, "shear_modulus_GPa": null, "young_modulus_GPa": null, "poisson_ratio": null, "elastically_stable": null, "elastic_constants_GPa": null, "density_g_per_cm3": 4.51}, "ground_state": {"method": "r²SCAN", "program": "dft", "energy_above_hull_meV_per_atom": 74, "magnetic_order": "none"}, "notes_on_the_results": {"notes": ["Two cells with opposite strains lie on average 0.04 meV per atom lower than they would if their stress were linear in the strain, so the stresses give no reliable elastic constants. That happens where the structure is a shallow saddle at 0 K, so that a small strain of either sign tips its atoms off their places.", "A linear fit to the stresses all the same gives, in GPa, C₁₁ = 135, C₁₂ = 29.3, C₁₃ = 24.6, C₂₂ = 56.0, C₂₃ = 44.7, C₃₃ = 211, C₄₄ = 32.3, C₅₅ = 1.4, C₆₆ = 20.3 (atoms relaxed under strains of about 1%, x along a and y in the plane of a and b). Hill's mean of those gives a bulk modulus of 58.3 GPa and a shear modulus of 18.5 GPa. These numbers may be far off, and don't count as results."]}, "run_times": {"this_property": ["r²SCAN relaxation in a fixed cell for the elastic constants, 6 runs (10 atoms, 96 k-points): from 8 s to 12 s (both of those: 5 steps) on 16 vCPUs (AMD EPYC), summing to 62 s.", "r²SCAN relaxation in a fixed cell for the elastic constants (10 atoms, 96 k-points, 3 steps): 18 s on 4 vCPUs (AMD EPYC).", "Together these used 18 vCPU-minutes."]}}